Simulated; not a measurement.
{"formula": "Sc4Pt2In5", "space_group": "P2/m", "property": "plasma frequency and Fermi velocity", "method": {"name": "r²SCAN", "program": "The DFT code and BoltzTraP2 26.3.1", "known_error": "In our tests on 28 metals, its plasma frequencies missed the measured ones by 13% in the median and were mostly too high, most of all in the magnets Fe and FeSn, at 1.7 and 2.6 times the measured."}, "notes": ["BoltzTraP2 interpolated the bands from 1792 irreducible k-points. The sums over the Fermi surface are at 300 K, without spin–orbit coupling. The plasma frequency is Drude's, unscreened. All electrons are taken to have one mean free path λ, which isn't calculated. Correlations that make electrons heavier are left out."], "structure": {"cell": {"a": 7.542, "b": 3.335, "c": 9.405, "beta": 94.17}, "sites": [["Sc", "2m", 0.288, 0, 0.5642], ["Sc", "2m", 0.3111, 0, 0.1456], ["Pt", "2n", 0.4213, 0.5, 0.3601], ["In", "1b", 0, 0.5, 0], ["In", "2n", 0.0385, 0.5, 0.3302], ["In", "2n", 0.3425, 0.5, 0.8604]], "relaxed_in": "r²SCAN", "starting_structure": "a calculated one from the Alexandria database"}, "values": {"plasma_frequency_eV": 4.13, "rms_fermi_velocity_1e5_m_per_s": 5.19, "resistivity_times_mean_free_path_1e-16_ohm_m2": 16.6, "lowest_plasma_frequency_eV": 2.62, "highest_plasma_frequency_eV": 5.66, "resistivity_times_mean_free_path_along_best_axis_1e-16_ohm_m2": 9.2, "resistivity_times_mean_free_path_along_worst_axis_1e-16_ohm_m2": 33.6}, "ground_state": {"method": "r²SCAN", "program": "dft", "energy_above_hull_meV_per_atom": 23, "magnetic_order": "none"}, "notes_on_the_results": {"notes": ["The plasma frequency is 5.66 eV along b, 3.48 normal to the ab plane and 2.62 along a, with a root mean square of 4.13. On their own k-mesh, these sums have 0.52 states per eV and atom at the Fermi level.", "The resistivity times λ is 9.20 × 10⁻¹⁶ Ω m² along b, 23.6 normal to the ab plane and 33.6 along a, with a harmonic mean of 16.6."]}, "run_times": {"this_property": ["r²SCAN single point with band energies, 8 runs (11 atoms, 192 k-points): from 11 s (bands at 88 k-points) to 30 s (bands at 320 k-points) on 16 vCPUs, summing to 2.9 min.", "BoltzTraP2, band interpolation and Boltzmann transport, 4 runs (11 atoms, 8 bands): from 5 s (88 irreducible k-points) to 27 s (1,792 irreducible k-points) on 4 vCPUs (AMD EPYC), summing to 48 s.", "Together these used 50 vCPU-minutes."]}}